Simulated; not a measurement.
{"title": "Selective deposition: HfCl₄ [hafnium tetrachloride] on a layer of the inhibitor triazole [1,2,4-triazole] on bare W(110)", "layer": {"each_molecule_binds_by": "triazole → C₂H₃N₃*", "molecules_in_the_full_cell": 4, "molecules_per_nm2": 2.7, "note": "The layer is taken as given here, whether or not it would form and last at a process's temperature."}, "notation": "A star marks what is bound to the surface, and an inhibitor's group is written as its formula in square brackets.", "series": [{"series": "Selective deposition: HfCl₄ [hafnium tetrachloride] on a layer of triazole [1,2,4-triazole] on each surface", "what_changes": "the surface"}, {"series": "Selective deposition: each precursor on a layer of triazole [1,2,4-triazole] on bare W(110)", "what_changes": "the precursor"}, {"series": "Selective deposition: HfCl₄ [hafnium tetrachloride] on a layer of each inhibitor on bare W(110)", "what_changes": "the inhibitor"}], "method": {"slab": "The slab was cut from the bulk crystal, with 4 atomic layers. The lowest 2 are held at the bulk's places. Its pattern was then repeated in a wider cell. Learned potentials proposed the layer's packing. For this record DFT relaxed all but the 42 held atoms of the slab's 116 (W₈₄C₈H₁₂N₁₂), in a periodic cell of 12.94 by 12.94 Å at 118° (1.48 nm²) that is 27.5 Å high. Those atoms and that height are the full layer's.", "dft": "Plane-wave PAW DFT, with a cutoff of 510 eV (around which the plane waves fade out), a 2×2 mesh of k-points shifted from Γ by 0.5 and 0.5 of a step, Gaussian smearing of 0.2 eV and a dipole correction. Each gas is one molecule in a box, at the same cutoff. Structures were converged on r²SCAN+rVV10's own forces, to 0.05 eV/Å, or at worst 0.1, unless a doubt says otherwise, by our optimiser, in which a learned potential only chooses the next point. Each energy is then a single point with a search for lower electronic states, magnetic ones included. The values in optB88-vdW and rev-vdW-DF2 are such single points on r²SCAN+rVV10's structures, and not those methods' own minima or saddles.", "search": "The structures were proposed by the potential PET-MAD (PET-MAD-S 1.6, learned from r²SCAN without spin), with D3(BJ) added. For binding, the whole precursor was dropped on the layer from up to 32 starts, and the lowest were briefly annealed with the layer. A reaction's own start counts as bound too, unless the potential's way in to it has a hump that would hinder it. A lower start behind such a hump is noted, or listed as a reaction if it binds by over 1.8 eV. Each search's energies count from the lowest, in DFT, of a few forms of the layer alone, among them any lower one that it had itself made. These reactions were searched, unless a note says otherwise: the sort that is fastest on the clean face and up to two others, at the roomiest places that the layer leaves, and the likeliest of a few sorts of attack on the inhibitor. For each, the precursor was lowered into the layer from up to 32 starts, held with its bonds half made, and annealed. The lowest structures were climbed to saddles, or scanned along those bonds. Where the top was low, the precursor was also drawn back out by stages, to look for a higher point on its way in. DFT then converged the best path's top and its products, but didn't follow the path between them. A saddle has a negative curvature in DFT along the reacting bonds, and may have soft unstable motions besides. Where none was reached, the top is a structure that springs held, without the springs' energy, which can lie above or below the true saddle. Where the way in has a top too, the values are for the one whose free energy at 500 K is estimated to be higher, and each rate takes whichever is higher by its own method and temperature. A second learned potential also annealed some of the best structures, and its structure is used where DFT found that clearly lower. A lower pose or path, or another reaction altogether, may exist.", "states": "All of these are r²SCAN+rVV10's, unless a key names another method. An atom's number is its place in the cell, and a bonded neighbour is any atom within about 1.3 times the sum of the covalent radii, which at a saddle can be a mere contact. Energies count from the surface before the step, with any arriving gas far away. The dipole is the whole cell's, and is positive where its positive end is on top. The room above a site is the mean distance to the inhibitors' nearest heavy atom from points 1.5, 3 and 4.5 Å above it, each counted up to 6 Å. Positions are those of the precursor and the atoms that hold it, with the vacuum along +z.", "rates": "Rates are by transition-state theory, from each named method's energies on r²SCAN+rVV10's structures, with a value for each temperature. The spread is the range of the methods' logarithms. rev-vdW-DF2 and optB88-vdW are close kin, so their agreement shows little. Gases are ideal, with their translation, rigid rotation, symmetry number and spin. Vibrations from the clean face are r²SCAN+rVV10's harmonic ones for the same sort of state without the inhibitor, so they leave out any entropy that crowding takes. Estimated vibrations come from a rule of ours, which turns a gas's rigid motions into soft vibrations and is fitted to calculated ones, so their prefactors are only typical ones. On 919 calculated states, most of them outside that fit, it misses the free energy's thermal part by 12% on average (about 13-fold in a rate at 280 °C), and by far more with bulky ligands, so it's shifted to match a like calculated state where there is one. Every site is taken to cover 0.2 nm², to match the calculated one, to ignore its neighbours and to trap each molecule that strikes it while it's empty. Desorption follows from that by detailed balance. “At once” marks a constant over kT/h, about 10¹³ s⁻¹, where this theory fails and no spread is given. A reaction's rate is how fast an unreacted site is converted for good, if that were its only reaction. A product can fall back until its by-product leaves, or until a further step uses it up, which is assumed to take a second. Only the time that a site spends unreacted is counted, so a rate can exceed that step's. The rate includes the wait for a molecule, so it can't exceed the collisions, and methods that all reach that limit may still differ on the barrier. Tunnelling, other conformers and a weakly bound molecule's free gliding are left out, so the spread isn't the whole error. These are single steps on an ideal face, and not rates of growth."}, "known_errors": ["This method's transition states missed our check against measurements: r²SCAN+rVV10 put 18 of 19, mostly of small molecules on silicon and metals, lower against the gas than experiments do, and was off by 0.38 eV on average (76% of their mean size, or 3.7 decades in a rate at 250 °C), and rev-vdW-DF2 by 0.30 eV (59%). A second check judged r²SCAN+rVV10's mean errors by pass marks that we fixed beforehand. Its measurements are mostly of small molecules, and its desorptions mostly of weakly bound ones, near 200 K. The 55 free-energy barriers to desorption from metals were 22% off, mostly too high, which passes, but is no better than guessing one value for all (rev-vdW-DF2 was 30% off, mostly too low, and misses). Without Au and Ag r²SCAN+rVV10's error is 32%, which would miss. The 31 on bare oxides and graphite were 18% off, which passes (rev-vdW-DF2 was 29% off, and misses). The 20 prefactors of desorption were 1.5 decades off, mostly too high, which only just passes, but is no better than guessing one value for all. The 16 free-energy barriers to a first reaction on metals were 26% off, mostly too low, which misses (rev-vdW-DF2 was 26% off, mostly too low, and misses). The 14 free-energy barriers to a layer's decomposition on metals were 51% off, mostly too high, which misses, and is no better than guessing one value for all (rev-vdW-DF2 was 50% off, and misses). The worst was four times too high, in a perfect layer that left its fragments no free site, and 3 more layers gave no value. The 10 chances that a precursor reacts at a collision were 4.2 decades off, too high in 8, which misses, and is no better than guessing one value for all (rev-vdW-DF2 was 4.0 decades off, too high in 8, and misses). About half of those references are our estimates from the dose that saturates a face, whereas the calculation is for its best site. The 12 chances that H₂ or CH₄ reacts at a collision with a metal were 1.6 decades off, too high in 12, which passes (rev-vdW-DF2 was 1.0 decades off, too high in 10, and passes). The 43 full layers' densities were 27% off, which misses. On metals the outcome was right for 42 of 43 molecules that react on heating, and 18 of 27 that leave whole, which misses. Another 5 of its slowest cases hadn't ended. No rate was checked for a precursor of Mo, Ru or Hf, on a native oxide, or for any precursor on a layer.", "The layer is one packing in a small periodic cell, on an ideal slab, and a missing molecule repeats in every cell. A real layer has a range of gaps, and boundaries and dirt, and can spread aside to make room. A co-reactant can also change it, as by hydrolysing a silane's remaining ligands. So these numbers don't say whether a real film grows. No barrier in a layer has been checked against a measurement.", "Forty cases on layers were searched again, from another seed and with twice the effort. In r²SCAN+rVV10, 76 bound states moved by 0.06 eV on average (5% of the binding), and three were lower by 0.2 to 0.9 eV. 126 reactions' tops moved by 0.15 eV (13% of their mean distance from the gas's level): 12 were lower by 0.2 to 1.3 eV, and 14 higher by 0.2 to 1.0. So the fastest rate at 250 °C moved over a hundredfold on 17 of 75 faces. Both searches share their potentials and their rules for sites, and can miss the same path.", "Outside the rates, energies are electronic ones, extrapolated to no smearing, with no zero-point, thermal or entropy terms and no spin–orbit coupling. They hold for this slab and coverage, and the slab's size wasn't varied for this case.", "These are calculated steps on ideal slabs, and no forecast of whether or where a film grows, even where the methods agree. A rule that we built on such steps called 22 of 50 published cases of selective deposition rightly (44%), where always saying “no selectivity” gets 25."], "on_the_full_layer": {"the_layer_alone": {"room_above_the_roomiest_site_Å": 3.4, "work_function_eV": 3.46, "dipole_e_Å": 1.3}, "binding": {"value": {"quantity": "adsorption energy of the whole precursor, which is negative where it binds", "eV": {"r²SCAN+rVV10": -1.66, "optB88-vdW": -1.71, "rev-vdW-DF2": -1.52}, "agreement": "The slab's 3 methods with dispersion agree on the sign, and span 0.19 eV, or 11% of r²SCAN+rVV10's value."}, "held_by": "bonding of its Hf to an inhibitor's N and bonding of its Cl to the face's W", "shortest_distances_Å": {"its Cl to the face's W": 2.58, "its Hf to an inhibitor's N": 2.11}, "height_of_its_Hf_above_the_undisturbed_layer's_highest_heavy_atom_Å": 2.2, "bader_charge_of_the_bound_molecule_e": -0.17}, "reactions": [{"sort": "scission of its Hf–Cl bond", "equation": "HfCl₄ → HfCl₃* + Cl*", "outcome": "DFT converged a saddle, which in the learned potential leads from the whole precursor to the products. On the way in between the inhibitors, the potential found no hump that lay above both its own top of the reaction and a level 1.1 eV under the gas.", "values": [{"quantity": "energy of the saddle, from the layer and the gas apart", "eV": {"r²SCAN+rVV10": -1.62, "optB88-vdW": -1.65, "rev-vdW-DF2": -1.48}, "agreement": "The slab's 3 methods with dispersion agree on the sign, and span 0.17 eV, or 10% of r²SCAN+rVV10's value."}, {"quantity": "barrier, from the bound precursor to the saddle", "eV": {"r²SCAN+rVV10": 0.04, "optB88-vdW": 0.07, "rev-vdW-DF2": 0.04}, "agreement": "The slab's 3 methods with dispersion span 0.03 eV, about a value near zero."}, {"quantity": "that top less the same reaction's on the clean face, each from its own reactants apart, in its own cell and at its own best site, which needn't be the same one", "eV": {"r²SCAN+rVV10": 1.4, "optB88-vdW": 0.8, "rev-vdW-DF2": 1.14}, "agreement": "The slab's 3 methods with dispersion agree on the sign, and span 0.60 eV, or 43% of r²SCAN+rVV10's value."}, {"quantity": "reaction energy with all the products on the surface, from the layer and the gas apart", "eV": {"r²SCAN+rVV10": -2.1, "optB88-vdW": -2.04, "rev-vdW-DF2": -1.92}, "agreement": "The slab's 3 methods with dispersion agree on the sign, and span 0.18 eV, or 9% of r²SCAN+rVV10's value."}], "states": [{"state": "the reaction's top", "energy_eV": -1.62, "lengths_Å": {"Hf117–Cl121": 3.2, "Cl121–W84": 3.81}, "height_of_its_Hf_above_the_undisturbed_layer's_highest_heavy_atom_Å": 2.2, "bonded_neighbours_Å": {"W84": "N113 2.08, 10 W at 2.66 to 3.24", "Hf117": "N94 2.02, Cl119 2.33, Cl120 2.34, Cl118 2.34, C93 2.81", "Cl121": "W64 2.47"}, "bader_charges_e": {"W84": 0.38, "Hf117": 2.4, "Cl121": -0.67}, "work_function_eV": 4.56, "dipole_e_Å": 0.39}, {"state": "the products on the surface", "energy_eV": -2.1, "lengths_Å": {"Hf117–Cl121": 5.7, "Cl121–W84": 2.58}, "height_of_its_Hf_above_the_undisturbed_layer's_highest_heavy_atom_Å": 2.2, "bonded_neighbours_Å": {"W84": "N113 2.09, Cl121 2.58, 10 W at 2.69 to 3.30", "Hf117": "N94 1.98, Cl120 2.32, Cl119 2.35, Cl118 2.35, H99 2.33, C95 2.63", "Cl121": "W64 2.51, W84 2.58"}, "bader_charges_e": {"W84": 0.53, "Hf117": 2.36, "Cl121": -0.63}, "work_function_eV": 4.27, "dipole_e_Å": 0.62}], "positions_Å": {"the reaction's top": "W64 2.30 3.81 12.77; W84 2.49 1.12 12.66; C93 1.78 7.08 14.76; N94 2.99 7.39 15.40; Hf117 3.09 6.40 17.16; Cl118 5.15 5.32 17.46; Cl119 3.43 8.25 18.53; Cl120 1.13 5.52 18.07; Cl121 2.47 3.93 15.23"}}, {"sort": "the reaction of a pose as DFT relaxed it", "equation": "HfCl₄ → its products* (Hf–Cl parted)", "outcome": "A pose that the learned potential had reached from the gas, with springs keeping the precursor whole, reacted as DFT relaxed it. No barrier before that pose was searched for.", "values": [{"quantity": "reaction energy with all the products on the surface, from the layer and the gas apart", "eV": {"r²SCAN+rVV10": -1.08, "optB88-vdW": -0.89, "rev-vdW-DF2": -0.82}, "agreement": "The slab's 3 methods with dispersion agree on the sign, and span 0.26 eV, or 24% of r²SCAN+rVV10's value."}], "states": [{"state": "the products on the surface", "energy_eV": -1.08, "height_of_its_Hf_above_the_undisturbed_layer's_highest_heavy_atom_Å": 0.8, "bonded_neighbours_Å": {"Hf117": "N86 2.32, N89 2.36, Cl118 2.36, Cl120 2.37, Cl119 2.38, Cl121 2.93, C85 2.59, W73 3.10"}, "bader_charges_e": {"Hf117": 2.32}, "work_function_eV": 4.66, "dipole_e_Å": 0.31}]}], "not_searched": ["No further reaction was searched, since in the learned potential the precursor reacts freely with the face itself."], "rates": {"celsius": [150, 250, 350], "gas_pressure_Pa": 10, "log10_collisions_with_a_site_per_second": [4.2, 4.1, 4.1], "the_whole_molecule": {"vibrations": "estimated", "entropy_of_adsorption_J_per_mol_K_at_250_C_and_1_bar": -200, "desorption": {"log10_prefactor_per_second_at_250_C": 18.3, "arrhenius_activation_energy_eV_at_250_C": {"r²SCAN+rVV10": 1.6, "rev-vdW-DF2": 1.46, "optB88-vdW": 1.65}, "log10_rate_constant_per_second": {"r²SCAN+rVV10": [-0.7, 2.9, 5.4], "rev-vdW-DF2": [0.9, 4.2, 6.5], "optB88-vdW": [-1.4, 2.4, 4.9], "spread": [2.3, 1.8, 1.6]}}, "log10_share_of_sites_taken_if_it_did_not_react": {"r²SCAN+rVV10": [0.0, 0.0, -1.3], "rev-vdW-DF2": [0.0, -0.4, -2.4], "optB88-vdW": [0.0, 0.0, -0.9], "spread": [0.0, 0.4, 1.5]}}, "reactions": [{"equation": "HfCl₄ → HfCl₃* + Cl*", "note": "By r²SCAN+rVV10 at 350 °C its product mostly falls back, so its rate rests on the assumed further step, and would be higher if that is quicker.", "vibrations": "from the clean face and estimated", "over_its_transition_state_from_the_bound_molecule": {"log10_prefactor_per_second_at_250_C": 13.1, "arrhenius_activation_energy_eV_at_250_C": {"r²SCAN+rVV10": 0.08, "rev-vdW-DF2": 0.09, "optB88-vdW": 0.11}, "log10_rate_constant_per_second": {"r²SCAN+rVV10": [12.1, 12.3, 12.4], "rev-vdW-DF2": [12.1, 12.2, 12.4], "optB88-vdW": [11.8, 12.0, 12.2], "spread": [0.3, 0.3, 0.2]}}, "log10_reverse_rate_constant_per_second": {"r²SCAN+rVV10": [6.9, 8.0, 8.7], "rev-vdW-DF2": [7.3, 8.3, 9.0], "optB88-vdW": [7.9, 8.8, 9.4], "spread": [1.0, 0.8, 0.7]}, "log10_rate_of_first_reaching_its_product_per_site_per_second": {"r²SCAN+rVV10": [4.2, 4.1, 4.1], "rev-vdW-DF2": [4.2, 4.1, 4.1], "optB88-vdW": [4.2, 4.1, 4.1], "spread": [0.0, 0.0, 0.0]}, "log10_rate_per_site_per_second_if_it_were_the_only_reaction": {"r²SCAN+rVV10": [4.1, 3.9, 2.3], "rev-vdW-DF2": [4.0, 3.4, 0.9], "optB88-vdW": [3.7, 3.1, 1.8], "spread": [0.4, 0.8, 1.4]}}, {"equation": "HfCl₄ → its products* (Hf–Cl parted)", "note": "No barrier was found on the path to its product. By r²SCAN+rVV10 at 150 °C its product mostly falls back, so its rate rests on the assumed further step, and would be higher if that is quicker.", "vibrations": "estimated", "log10_rate_per_site_per_second_if_it_were_the_only_reaction": {"r²SCAN+rVV10": [-7.0, -5.6, -5.9], "rev-vdW-DF2": [-8.4, -7.1, -8.0], "optB88-vdW": [-9.8, -7.8, -7.4], "spread": [2.8, 2.2, 2.1]}}]}}, "on_the_layer_with_one_molecule_missing": {"the_layer_alone": {"room_above_the_roomiest_site_Å": 3.5, "work_function_eV": 3.66, "dipole_e_Å": 1.12}, "binding": {"value": {"quantity": "adsorption energy of the whole precursor, which is negative where it binds", "eV": {"r²SCAN+rVV10": -3.39, "optB88-vdW": -3.03, "rev-vdW-DF2": -3.04}, "agreement": "The slab's 3 methods with dispersion agree on the sign, and span 0.36 eV, or 11% of r²SCAN+rVV10's value."}, "held_by": "bonding of its Hf to the face's W, bonding of its Cl to the face's W and hydrogen bonding of its Cl to an inhibitor's H", "shortest_distances_Å": {"its Cl to the face's W": 2.54, "its Hf to the face's W": 2.74}, "height_of_its_Hf_above_the_undisturbed_layer's_highest_heavy_atom_Å": 0.2, "bader_charge_of_the_bound_molecule_e": -0.75}, "reactions": [{"sort": "scission of its Hf–Cl bond", "equation": "HfCl₄ → HfCl₃* + Cl*", "outcome": "DFT converged a saddle. On the way in between the inhibitors, the potential found no hump that lay above both its own top of the reaction and a level 1.1 eV under the gas.", "doubts": ["Some of these results are doubtful; see the notes after them."], "values": [{"quantity": "energy of the saddle, from the layer and the gas apart", "eV": {"r²SCAN+rVV10": -3.26, "optB88-vdW": -2.87, "rev-vdW-DF2": -2.89}, "agreement": "The slab's 3 methods with dispersion agree on the sign, and span 0.39 eV, or 12% of r²SCAN+rVV10's value."}, {"quantity": "barrier, from the bound precursor to the saddle", "eV": {"r²SCAN+rVV10": 0.13, "optB88-vdW": 0.16, "rev-vdW-DF2": 0.15}, "agreement": "The slab's 3 methods with dispersion span 0.03 eV, or 23% of r²SCAN+rVV10's value."}, {"quantity": "that top less the same reaction's on the clean face, each from its own reactants apart, in its own cell and at its own best site, which needn't be the same one", "eV": {"r²SCAN+rVV10": -0.24, "optB88-vdW": -0.43, "rev-vdW-DF2": -0.27}, "agreement": "The slab's 3 methods with dispersion agree on the sign, and span 0.19 eV, or 79% of r²SCAN+rVV10's value."}, {"quantity": "reaction energy with all the products on the surface, from the layer and the gas apart", "eV": {"r²SCAN+rVV10": -3.28, "optB88-vdW": -2.87, "rev-vdW-DF2": -2.9}, "agreement": "The slab's 3 methods with dispersion agree on the sign, and span 0.41 eV, or 12% of r²SCAN+rVV10's value."}], "states": [{"state": "the reaction's top", "energy_eV": -3.26, "lengths_Å": {"Hf109–Cl113": 3.65, "Cl113–W71": 2.55}, "height_of_its_Hf_above_the_undisturbed_layer's_highest_heavy_atom_Å": 0.3, "bonded_neighbours_Å": {"W71": "Cl113 2.55, 10 W at 2.67 to 3.15", "Hf109": "N94 2.13, Cl111 2.36, Cl112 2.37, Cl110 2.65, W65 2.91, W82 3.03, W64 3.07", "Cl113": "W71 2.55, W66 2.55"}, "bader_charges_e": {"W71": 0.18, "Hf109": 2.1, "Cl113": -0.65}, "work_function_eV": 4.14, "dipole_e_Å": 0.74}, {"state": "the products on the surface", "energy_eV": -3.28, "lengths_Å": {"Hf109–Cl113": 3.33, "Cl113–W71": 2.58}, "height_of_its_Hf_above_the_undisturbed_layer's_highest_heavy_atom_Å": 0.4, "bonded_neighbours_Å": {"W71": "Cl113 2.58, 10 W at 2.67 to 3.15", "Hf109": "N94 2.14, Cl111 2.36, Cl112 2.38, Cl110 2.61, W65 2.87, W82 3.01, W64 3.17", "Cl113": "W66 2.57, W71 2.58"}, "bader_charges_e": {"W71": 0.16, "Hf109": 2.1, "Cl113": -0.67}, "work_function_eV": 4.09, "dipole_e_Å": 0.78}], "positions_Å": {"the reaction's top": "W64 2.33 3.74 12.60; W65 2.17 6.44 12.65; W66 -0.51 8.17 12.67; W70 4.62 7.70 12.65; W71 1.95 9.28 12.62; W82 -0.24 5.52 12.76; N94 -0.53 4.78 14.81; Hf109 1.53 5.18 15.19; Cl110 3.57 6.85 14.89; Cl111 2.50 3.08 15.67; Cl112 1.16 6.23 17.28; Cl113 0.77 8.73 14.81"}, "notes_on_the_results": {"doubts": ["Its saddle wasn't followed down to the reactants and the products."]}}], "not_searched": ["No further reaction was searched, since in the learned potential the precursor reacts freely with the face itself."], "note_on_the_rates": "The bound precursor hardly leaves at these temperatures, so its metal is taken up however slowly it then reacts.", "rates": {"celsius": [150, 250, 350], "gas_pressure_Pa": 10, "log10_collisions_with_a_site_per_second": [4.2, 4.1, 4.1], "the_whole_molecule": {"vibrations": "estimated", "entropy_of_adsorption_J_per_mol_K_at_250_C_and_1_bar": -200, "desorption": {"log10_prefactor_per_second_at_250_C": 18.3, "arrhenius_activation_energy_eV_at_250_C": {"r²SCAN+rVV10": 3.33, "rev-vdW-DF2": 2.98, "optB88-vdW": 2.97}, "log10_rate_constant_per_second": {"r²SCAN+rVV10": [-21.3, -13.7, -8.6], "rev-vdW-DF2": [-17.1, -10.4, -5.8], "optB88-vdW": [-17.0, -10.3, -5.7], "spread": [4.3, 3.4, 2.9]}}, "log10_share_of_sites_taken_if_it_did_not_react": {"r²SCAN+rVV10": [0.0, 0.0, 0.0], "rev-vdW-DF2": [0.0, 0.0, 0.0], "optB88-vdW": [0.0, 0.0, 0.0], "spread": [0.0, 0.0, 0.0]}}, "reactions": [{"equation": "HfCl₄ → HfCl₃* + Cl*", "note": "By r²SCAN+rVV10 at 150 °C its product mostly falls back, so its rate rests on the assumed further step, and would be higher if that is quicker, as when its parts move apart on the metal or one of them desorbs.", "vibrations": "from the clean face and estimated", "over_its_transition_state_from_the_bound_molecule": {"log10_prefactor_per_second_at_250_C": 13.1, "arrhenius_activation_energy_eV_at_250_C": {"r²SCAN+rVV10": 0.17, "rev-vdW-DF2": 0.19, "optB88-vdW": 0.2}, "log10_rate_constant_per_second": {"r²SCAN+rVV10": [11.1, 11.5, 11.7], "rev-vdW-DF2": [10.8, 11.2, 11.5], "optB88-vdW": [10.7, 11.2, 11.5], "spread": [0.4, 0.3, 0.2]}}, "log10_reverse_rate_constant_per_second": {"r²SCAN+rVV10": [12.4, 12.4, 12.5], "rev-vdW-DF2": [12.5, 12.5, 12.5], "optB88-vdW": [12.6, 12.6, 12.6], "spread": [0.2, 0.2, 0.1]}, "log10_rate_of_first_reaching_its_product_per_site_per_second": {"r²SCAN+rVV10": [4.2, 4.1, 4.1], "rev-vdW-DF2": [4.2, 4.1, 4.1], "optB88-vdW": [4.2, 4.1, 4.1], "spread": [0.0, 0.0, 0.0]}, "log10_rate_per_site_per_second": {"r²SCAN+rVV10": [-1.3, -1.0, -0.7], "rev-vdW-DF2": [-1.7, -1.3, -1.0], "optB88-vdW": [-1.9, -1.5, -1.2], "spread": [0.6, 0.5, 0.5]}}]}}, "run_times": ["annealing of the layer with the learned potential PET-MAD and D3(BJ), 2 runs (108 to 116 atoms): 231 to 476 s each on 16 vCPUs (Intel Xeon).", "search for the precursor's poses on the layer with the learned potential PET-MAD and D3(BJ), 2 runs (113 to 121 atoms): 475 to 667 s each on 16 vCPUs (AMD EPYC).", "search for the precursor's reaction in the layer with the learned potential PET-MAD and D3(BJ), 2 runs (113 to 121 atoms): 1,902 to 2,230 s each on 16 vCPUs (AMD EPYC).", "r²SCAN+rVV10 relaxation of a molecule in the DFT code, with the learned potential PET-MAD choosing the steps (5 atoms): 25 s on 8 vCPUs (AMD EPYC).", "r²SCAN+rVV10 single point of a molecule in the DFT code, with a search for lower electronic states (5 atoms): 30 s on 8 vCPUs (AMD EPYC).", "r²SCAN+rVV10 relaxation, with the learned potential PET-MAD choosing the steps, 9 runs (108 to 121 atoms): 57 to 1,000 s each on 16 vCPUs (AMD EPYC, Intel Xeon).", "anneals by molecular dynamics, and relaxations with a learned potential, and not DFT, 5 runs (113 to 121 atoms): 138 to 189 s each on one shared H100.", "r²SCAN+rVV10 single point, with a search for lower electronic states, 9 runs (108 to 121 atoms): 715 to 2,781 s each on 16 vCPUs (AMD EPYC, Intel Xeon).", "r²SCAN+rVV10 search for a saddle in the DFT code, with the learned potential PET-MAD choosing the steps, 2 runs (113 to 121 atoms): 376 to 772 s each on 16 vCPUs (AMD EPYC).", "rev-vdW-DF2 single point, with a search for lower electronic states, 9 runs (108 to 121 atoms): 415 to 1,217 s each on 16 vCPUs (AMD EPYC, Intel Xeon).", "optB88-vdW single point, with a search for lower electronic states, 9 runs (108 to 121 atoms): 333 to 825 s each on 16 vCPUs (AMD EPYC, Intel Xeon).", "rev-vdW-DF2 single point of a molecule in the DFT code, with a search for lower electronic states (5 atoms): 24 s on 8 vCPUs (AMD EPYC).", "optB88-vdW single point of a molecule in the DFT code, with a search for lower electronic states (5 atoms): 24 s on 8 vCPUs (AMD EPYC)."]}